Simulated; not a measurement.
{"formula": "Ca3BiO3Cl3", "space_group": "Pnma", "property": "lattice thermal conductivity", "of": {"temperature_K": 600}, "method": {"name": "the phonons' Boltzmann equation with three-phonon, four-phonon and isotope scattering, and wave-like tunnelling between branches, on forces from r²SCAN", "program": "The DFT code, phono3py 4.13 and FourPhonon 1.3, with our own scripts for the force constants", "known_error": "In our tests near 300 K, some in PBEsol, crystals that were too anharmonic for this method or had imaginary modes came out at 0.3 to 4 times the measured value."}, "notes": ["The crystal is taken as perfectly ordered, and any mixing of its elements on one kind of site, as in a solid solution, would usually lower the conductivity, and greatly if their masses differ widely.", "An element's sites are numbered in the order in which the structure lists them.", "Wavevectors q are in the reciprocal axes of the conventional cell.", "The vibrations are calculated without spin–orbit coupling, which can shift them with such heavy atoms.", "The remaining notes are on the crystal's structure and ground state.", "With spin–orbit coupling a gap in r²SCAN is usually too narrow, so it needn't be nearer the real one than the gap without."], "caution": "Some of these results are doubtful; see the notes after them.", "values": {"conductivity_W_per_m_K": null}, "structure": {"cell": {"a": 6.43, "b": 10.67, "c": 11.619}, "sites": [["Ca", "4c", 0.1445, 0.25, -0.0015], ["Ca", "8d", 0.1386, 0.0764, 0.6154], ["Bi", "4c", 0.111, 0.25, 0.3729], ["O", "4c", 0.2908, 0.25, 0.523], ["O", "8d", 0.0812, 0.6176, 0.5477], ["Cl", "4c", 0.345, 0.25, 0.7914], ["Cl", "8d", 0.0413, 0.5277, 0.8441]], "relaxed_in": "r²SCAN", "starting_structure": "a calculated one from the Materials Cloud three-dimensional crystals database, as copied in the data set Massive Atomic Diversity"}, "ground_state": {"method": "r²SCAN", "program": "dft", "energy_above_hull_meV_per_atom": 0, "magnetic_order": "none"}, "notes_on_the_results": {"notes": ["The conductivity isn't settled, since at 600 K the calculated widths of its phonons are on average 14.1% of their frequencies, and we trust this perturbation theory only up to 8%. Without four-phonon scattering, whose calculated rates are unsure once they are so high, the mean width would be 8.2%. The fitted force constants give no imaginary phonon.", "The solution itself came to 0.55 W/(m K), as a mean over directions. That and the figures below may be far off, and count as no values. In our tests, crystals that were too anharmonic mostly came out at 0.4 to 0.9 times their measured conductivities, but CuI at 4 times. The force constants were fitted to the forces in 36 randomly displaced supercells, with Born charges found by perturbation theory with r²SCAN.", "By direction, the solution came to 0.58 W/(m K) along a, 0.70 along b and 0.37 along c.", "The heat capacity is 2.01 MJ/(m³ K). In displacements as large as classical thermal motion's, the cubic forces are 26% of the harmonic ones. The strongest bonds set that figure, which says little of a loosely held atom. Over all the modes, most of which carry little heat, the phonons' widths are on average 14.1% of their frequencies, and would be 8.2% without four-phonon scattering. Four-phonon collisions make 34% of the scattering of those that carry the heat.", "Half of the heat is carried by phonons below 67 cm⁻¹, and nine tenths below 441, in a spectrum that reaches 619. Half is carried by free paths of over 0.52 nm, in modes that hold 4.5% of the heat capacity. Half is carried by phonons that are faster than 1.5 km/s, and half by those that live longer than 0.42 ps. These medians follow whichever modes still carry the heat, so more scattering can raise them.", "By frequency, in steps of 100 cm⁻¹ from zero, the shares of the heat are 57, 14, 11, 4, 8 and 5%. By branch, counted from the lowest at each wavevector, the first 6 carry 14, 10, 6, 5, 6 and 2%, and the other 114 together 57%.", "These are the 8 modes with the largest shares of the heat on this mesh of 105 wavevectors, each with its number of equivalent wavevectors, its frequency, speed and lifetime, and their joint share: branch 1 at q = (1/7, 1/5, 1/3), ×8, 29 cm⁻¹, 2.2 km/s, 1.7 ps, 3.1%; branch 3 at q = (0, 1/5, 0), ×2, 31 cm⁻¹, 4.4 km/s, 1.5 ps, 2.4%; branch 1 at q = (0, 1/5, 0), ×2, 11 cm⁻¹, 1.8 km/s, 8.5 ps, 2.4%; branch 2 at q = (1/7, 1/5, 1/3), ×8, 31 cm⁻¹, 2.1 km/s, 1.3 ps, 2.1%; branch 2 at q = (0, 1/5, 0), ×2, 14 cm⁻¹, 2.2 km/s, 4.1 ps, 1.7%; branch 5 at q = (0, 1/5, 1/3), ×4, 40 cm⁻¹, 3.3 km/s, 0.70 ps, 1.7%; branch 5 at q = (1/7, 1/5, 1/3), ×8, 46 cm⁻¹, 2.7 km/s, 0.57 ps, 1.6%; branch 1 at q = (1/7, 2/5, 1/3), ×8, 35 cm⁻¹, 1.7 km/s, 1.6 ps, 1.4%. The modes nearest Γ also stand for the longer waves that the mesh misses, so their shares, and those of the lowest frequencies, depend on the mesh. The four-phonon rates are sampled at random, so the lifetime and share of a mode that is scattered mostly that way can be far off.", "It would be 23% higher without four-phonon scattering, 1% higher with one isotope of each element, and the same by relaxation times, which treat every collision as resisting the flow. Tunnelling between modes gives 71% of it, or 0.39 W/(m K), which is left out of the shares of the heat above. Our own correction for the longest sound waves, which phono3py's mesh samples poorly, gives 2% of the conductivity. In grains of 100 nm, whose walls scatter every phonon, it is 0.55 W/(m K), or 100% as much. That includes 0.39 W/(m K) of tunnelling, which was calculated again with the walls' scattering added to the modes' widths. Of the heat in those grains, tunnelling aside, half is carried below 70 cm⁻¹ and nine tenths below 442, and the lowest three branches carry 30%. With tunnelling, the conductivity within such a grain is 0.57 W/(m K) along a, 0.70 along b and 0.37 along c. Tunnelling isn't calculated again for the mean values without four-phonon scattering and with one isotope of each element, but is held at 0.39 W/(m K).", "By the fitted force constants, the lowest optical mode at Γ is 26 cm⁻¹, moving the atoms mostly along b, with 47% of its kinetic energy on Ca (32% on Ca1 and 16% on Ca2), 31% on Bi and 12% on O (11% on O2); and the lowest mode of the waves that double the cell, at q = (0, 0, 1/2), is 21 cm⁻¹, moving the atoms mostly along b, with 40% of its kinetic energy on Bi, 38% on Ca (21% on Ca1 and 17% on Ca2) and 12% on O. Under 40 cm⁻¹ the fit can be off by tens of cm⁻¹, and can hide a weak instability. A mode can be low because its atoms are heavy, so these shares needn't show which atom is held most loosely.", "At 600 K its phonons are strongly damped. Heat then also shifts their frequencies, which is left out, and can change the value by a third or more.", "A separate calculation of its harmonic spectrum, by frozen waves, found no imaginary mode at its own wavevectors.", "The remaining notes are on the crystal's structure and ground state.", "The ground state's band edges weren't searched for again with spin–orbit coupling, so its gap with that may be too wide.", "Without spin–orbit coupling, a wide gap in r²SCAN of an oxide of Bi is typically within about 10% of the measured edge of absorption."]}, "run_times": {"this_property": ["Drawing of randomly displaced supercells: 2 s on 4 vCPUs (Intel Xeon).", "r²SCAN single point, 40 runs: from 10 s (120 atoms, 1 k-point) to 1.7 min (200 atoms, 2 k-points) on 16 vCPUs, summing to 19 min.", "r²SCAN DFPT permittivity and Born charges with their ground state (40 atoms, 12 k-points, further k-points of its own for the field's response): 38 s on 16 vCPUs (AMD EPYC).", "phono3py and FourPhonon, phonon Boltzmann transport with three-phonon scattering and randomly sampled four-phonon processes, after a fit of force constants to given forces (40 atoms, 105 three-phonon q-points): 7.2 min on 16 vCPUs (AMD EPYC).", "Together these used 7.1 vCPU-hours."]}}